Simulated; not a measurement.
{"step": "Al(CH3)2Cl* → Al(CH3)Cl* + CH3*", "covered_by": "N(CH3)2*, 6 in the cell, or 4.4 a nm²", "face": "γ-TiAl(110)", "about": "Part of a network of reactions for the thermal atomic layer deposition of TiAl on itself. The slab was cut from the crystal at rev-vdW-DF2's lattice (a = 2.808, c = 4.064 Å), and is 8.4 Å thick, with its lowest 57% of atoms held and Al outermost. Its indices are those of the usual four-atom cell, whose a is √2 times that one. In rev-vdW-DF2 it had the lowest surface energy, by only 1 to 3%, of 8 endings of 5 low-index faces that aren't polar, each in its smallest cell, at chemical potentials midway between those of the film's equilibria with its two neighbouring solids. In rev-vdW-DF2's tests of this slab with Cl, CO and an adatom, a finer k-mesh than the energies' moved an energy of adsorption by up to 0.02 eV (1.3%), a wider cell (where the site was the same) by 0.02 eV (1.4%), and more held layers by 0.09 eV (6.0%), where the percentages are of those energies' mean size. The film is taken to be this form of the crystal, though it may grow in another, or be amorphous. The clean slab has no moment in rev-vdW-DF2, but r²SCAN+rVV10 has a magnetic state that is 5 meV an atom lower, which isn't used.", "method": "Plane-wave PAW DFT in our DFT code. rev-vdW-DF2 made the structures and vibrations, from starts that learned potentials proposed, and r²SCAN+rVV10, optB88-vdW and RPBE are single points on those structures. optB88-vdW is close kin to rev-vdW-DF2, so their agreement shows little. RPBE has no dispersion, so it binds large fragments too weakly, to the slab and to each other. A star marks what is adsorbed. Energies are electronic, with no zero-point energy unless they say so. PET-MAD ran with D3 dispersion. The slab is Al48Ti36, with its lowest 48 atoms held, in a cell of 1.37 nm² by 27.5 Å, with a dipole correction. Its k-mesh is 2×2 shifted for structures and 3×3 for energies, which are extrapolated from a Gaussian smearing of 0.2 eV. Each energy had a search for lower electronic states. rev-vdW-DF2's also tested for a magnet, and the other methods have spin only where it found one. In a bond or a structure the slab's atoms are marked (s) and the layer's (l), and z is from the slab's highest atom under the layer alone. Atoms count as bonded within 1.22 times the sum of their covalent radii plus 0.1 Å, and hollows of different stacking aren't told apart. Wavenumbers are with the slab held still, so by the reduced mass the stretch of a bond to one of its atoms is too low, by up to about half where that atom is much the lighter. The layer is held still too, so the stretch of a heavy atom's bond to one of its light atoms can be several times too low. The layer's copies are spectators, and whatever the equation names is added to them. Every structure has that same count, which stay whole on the slab but are arranged anew, and its energy is taken against the layer alone, as its own search arranged it, which needn't be the lowest way. What is added can squeeze the spectators into the rest of a small cell, which can cost more than on a wide face at this coverage. Only a metal atom that is added, bare or in a complex, may bond to spectators, and not if one of its ligands is their like. Any other bond to one counts as another species, and so as another step. Whether such a layer would form, or last at a process's temperature, isn't tested here. Each reactant and product is at its lowest found, in a cell of its own with the whole layer. But Al(CH3)2Cl* was sought by landing the free molecule, so a lower form may lie behind a barrier. A path may pass through such a form, and the values still count from the given one.", "the_layer_alone_in_rev-vdW-DF2": {"copies_by_their_bonds": {"N to 2 Al": 4, "N to 1 Al": 2}}, "search": "The learned potential PET-MAD began 18 scans and 40 guesses with the bonds half made, tried tops in 64 further arrangements of the spectators, and refined the lowest. DFT tried 1 of its lowest paths, and a lower one may exist. Moves between sites, of the spectators too, are taken to be faster than the step.", "known_errors": ["Against 15 barriers of small molecules on Ru, Rh, Ir and NiAl, derived from measurements (three are those of functionals that match molecular beams, one of them RPBE), the mean absolute error was 0.41 eV (46% of the mean size) in rev-vdW-DF2, 0.50 (55%) in r²SCAN+rVV10, 0.35 (39%) in optB88-vdW and 0.16 (18%) in RPBE. On average rev-vdW-DF2 put the 7 from the gas 0.56 eV (77%) too low, the 5 splittings on the surface 0.29 eV (31%) too low and the 3 recombinations 0.28 eV (22%) too high. In rev-vdW-DF2, 29 differences between them of over 0.2 eV (0.87 on average) were 58% off, and 86% had the right sign. So rev-vdW-DF2 missed our pass mark (0.2 eV and 25%, with differences under 50% off and 85% right in sign). RPBE met it. Trends between faces are barely tested. No measured case had a halogen, a precursor or a large ligand, or was on Mo or a silicide.", "In all 26 whole reactions that were checked against tabulated enthalpies (of metal halides, carbonyls and RuO₄), all four methods put the way from the gaseous precursor to the film too far uphill, by a mean 1.6 to 1.9 eV a molecule (47% to 57% of the mean size). Their spread doesn't show this error, and how it's shared among the steps is unknown.", "That check is of clean faces. Among spectators only two values were checked, water's binding among O on Ru and CO's barrier to burning among O on Rh (with 0.44 of a layer, against the measured 0.5), and the mean absolute error was 0.18 eV (20% of the mean size) in rev-vdW-DF2, 0.33 (37%) in r²SCAN+rVV10, 0.18 (21%) in optB88-vdW and 0.27 (30%) in RPBE. These are too few for a pass.", "A lower arrangement may exist. A fragment that is no step's reactant has seldom had such a start.", "Of 161 random states and tops on covered faces, a search twice as long from another seed found one lower by over 0.1 eV for 29 (18%), by 1.12 eV at most, and only a higher one for 25. It found one for 1 of the 2 that had none.", "In 14 random cases with no spin in the narrower cells, VASP's r²SCAN+rVV10 gave the saddles' heights over their two ends within 0.008 eV of this program's on average (1.0% of their mean size), and 0.04 eV at worst."], "outcome": "The top is a saddle that was converged on DFT's forces, with a negative curvature along its mode. DFT relaxations from its two sides gave the structures before and after it. Those could stop at 0.05 eV/Å, so either may be a shelf and no true minimum.", "top_above_the_reactants_eV": {"covered": {"rev-vdW-DF2": 1.08, "r²SCAN+rVV10": 0.82, "optB88-vdW": 1.22, "RPBE": 2.65, "range": "1.83 eV, 127% of their mean size (0.40 eV without RPBE)"}, "clean": {"rev-vdW-DF2": 0.08, "r²SCAN+rVV10": 0.11, "optB88-vdW": 0.08, "RPBE": 0.08}}, "top_above_the_free_molecule_eV": {"covered": {"rev-vdW-DF2": 0.58, "r²SCAN+rVV10": 0.25, "optB88-vdW": 0.57, "RPBE": 2.79, "range": "2.54 eV, 242% of their mean size (0.33 eV without RPBE)", "signs": "agree"}, "clean": {"rev-vdW-DF2": -1.22, "r²SCAN+rVV10": -1.37, "optB88-vdW": -1.21, "RPBE": -0.42}}, "rise_of_the_top_from_the_clean_face_eV": {"rev-vdW-DF2": 1.8, "r²SCAN+rVV10": 1.62, "optB88-vdW": 1.78, "RPBE": 3.21, "range": "1.59 eV, 76% of their mean size (0.18 eV without RPBE)", "signs": "agree"}, "rates": {"about": "By transition-state theory, at kT/h over the highest in free energy of the top and the two sides, with no tunnelling, diffusion or count of equivalent paths. Where two fragments meet, a constant is per site, and is to be multiplied by both coverages. The adsorbate's atoms vibrate harmonically on a rigid slab, with imaginary modes and those under 50 cm⁻¹ raised to that, which understates the entropy of what is loosely bound. They leave out the layer's own vibrations and the entropy of its arrangements. The products apart have no energy here, so no rise to them is counted.", "°C": [200, 300, 400], "forward": {"rev-vdW-DF2_zero_point_change_to_the_top_eV": 0.04, "rev-vdW-DF2_prefactor_over_the_top_at_300_°C_per_s": "5.0e+09", "log10_rate_constant_per_s": {"rev-vdW-DF2": [-2.2, -0.1, 1.3], "r²SCAN+rVV10": [0.6, 2.2, 3.2], "optB88-vdW": [-3.7, -1.4, 0.2], "RPBE": [-18.9, -13.9, -10.5], "range": [19.5, 16.1, 13.7], "range_without_RPBE": [4.3, 3.6, 3.0]}}, "from_the_gas": {"about": "Of an ideal gas that is trapped at every collision, and then either leaves or takes this step, on 15 sites a nm². It assumes a free way to where the path begins, which may be a ready hole in the layer, so the real chance may be orders of magnitude lower.", "collisions_per_site_and_s_at_10_Pa": [8400.0, 7600.0, 7000.0], "log10_chance_per_collision_if_the_way_in_is_free": {"rev-vdW-DF2": [-14.3, -13.0, -12.1], "r²SCAN+rVV10": [-10.8, -10.1, -9.6], "optB88-vdW": [-14.2, -12.9, -12.0], "RPBE": [-37.8, -32.4, -28.6], "range": [27.0, 22.3, 19.0], "range_without_RPBE": [3.5, 2.9, 2.5]}}}, "in_rev-vdW-DF2": {"apart": {"Al(CH3)2Cl*": "it lies clear of the slab", "CH3*": "C to 1 Al"}, "along_the_path": {"before": {"eV_against_the_top_on_the_structures_mesh": -0.03, "parting_Al1–C6_Å": 2.2, "bonded": "Al to 3 Al and 1 Ti; C to 1 Al; Cl to 1 Al"}, "top": {"eV_against_the_top_on_the_structures_mesh": 0.0, "parting_Al1–C6_Å": 2.6, "bonded": "Al to 3 Al and 1 Ti; C to 1 Al; Cl to 1 Al"}, "after": {"eV_against_the_top_on_the_structures_mesh": -0.02, "parting_Al1–C6_Å": 3.04, "bonded": "Al to 4 Al and 1 Ti; C to 1 Al; Cl to 1 Al"}}, "at_the_top": {"bonds_to_the_slab_Å": {"Al1–Al(s)": [2.65, 2.89, 3.01], "Al1–Ti(s)": [2.76], "C6–Al(s)": [2.11], "Cl10–Al(s)": [2.36]}, "own_bonds_Å": {"Al1–C2": 2.02, "Al1–Cl10": 2.36}, "bader_charge_e": -1.25, "bader_charges_e": {"Al1": 1.1, "C2": -0.65, "C6": -0.76, "Cl10": -0.88}, "work_function_eV": {"the_layer_alone": 3.45, "with_it": 3.69}, "wavenumbers_cm-1": "63i 101 142 155 172 188 211 251 264 277 308 346 386 561 571 640 658 691 1163 1174 1389 1400 1412 1431 2946 2951 3015 3020 3024 3034", "to_the_nearest_spectators_Å": ["H8–H(l) 2.06", "H7–H(l) 2.21", "Cl10–H(l) 2.48"], "structure_Å": "Al1 0.00 0.00 1.24; C2 -0.84 0.19 3.06; H3 -1.93 0.33 3.08; H4 -0.38 1.03 3.60; H5 -0.60 -0.70 3.65; C6 1.91 1.62 1.94; H7 2.98 1.89 1.92; H8 1.36 2.54 2.20; H9 1.80 0.92 2.79; Cl10 1.56 -1.54 2.10; Ti(s) -0.24 -0.24 -1.50; Al(s) 1.81 -1.70 -0.25; Al(s) -2.36 1.10 -0.26; Al(s) 1.90 1.25 -0.13; H(l) 0.77 4.45 2.72; H(l) 4.45 2.79 3.30; H(l) 3.63 -0.36 1.39"}}, "notes": ["Al(CH3)2Cl* is bound differently on the clean face (Al to 4 Al and 1 Ti; C to 1 Al; Cl to 1 Al), so the two faces' values are of unlike states.", "In RPBE the reactant lies above the free molecule at this structure, so barriers and rates from that state mean little there."], "run_times": ["a search for a fragment's layers with the learned potential PET-MAD (192 atoms): 5,707 s on 16 vCPUs (AMD EPYC).", "anneals by molecular dynamics, and relaxations with a learned potential, and not DFT (138 atoms): 104 s on one shared H100.", "relaxations with a learned potential, and not DFT (138 atoms): 2 s on one shared H100.", "rev-vdW-DF2 relaxation of a slab in our DFT code, 5 runs (138 atoms): 102 to 212 s each on 16 vCPUs (AMD EPYC).", "rev-vdW-DF2 single point on a slab in our DFT code, with a search for lower electronic states, 3 runs (138 to 148 atoms): 43 to 1,913 s each on 16 vCPUs (AMD EPYC, Intel Xeon).", "a search for a fragment's poses with the learned potential PET-MAD (94 atoms): 450 s on 16 vCPUs (AMD EPYC).", "a search for a step's saddles with the learned potential PET-MAD, 2 runs (94 to 148 atoms): 1,045 to 4,578 s each on 16 vCPUs (AMD EPYC, Intel Xeon).", "a search for a fragment's poses among spectators with the learned potential PET-MAD (148 atoms): 1,402 s on 16 vCPUs (AMD EPYC).", "rev-vdW-DF2 search for a saddle and its ends in our DFT code, with the learned potential PET-MAD choosing the steps (148 atoms): 1,441 s on 16 vCPUs (Intel Xeon).", "r²SCAN+rVV10 single point on a slab in our DFT code, with a search for lower electronic states, 2 runs (138 to 148 atoms): 305 to 307 s each on 16 vCPUs (AMD EPYC, Intel Xeon).", "optB88-vdW single point on a slab in our DFT code, with a search for lower electronic states, 2 runs (138 to 148 atoms): 76 to 78 s each on 16 vCPUs (AMD EPYC).", "RPBE single point on a slab in our DFT code, with a search for lower electronic states, 2 runs (138 to 148 atoms): 55 to 61 s each on 16 vCPUs (AMD EPYC).", "rev-vdW-DF2 force constants of an adsorbate by finite differences in our DFT code, 2 runs (148 atoms): 801 to 1,572 s each on 16 vCPUs (Intel Xeon)."]}